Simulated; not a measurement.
{"formula": "Y2PtSn", "space_group": "P2_1/m", "property": "Mössbauer parameters", "of": {"nucleus": "119Sn"}, "method": {"name": "r²SCAN", "program": "dft", "known_error": "In our tests its isomer shifts missed 27 measured ones by 0.12 mm/s on average, and its splittings were typically a quarter off, and too large for tin(II)."}, "notes": ["The parameters are for atoms at rest. Velocities are for the γ ray of 23.87 keV. The splitting has the sign of eQVzz, for the excited level's tabulated quadrupole moment Q of −132 mb (Stone, IAEA, INDC(NDS)-0833, 2021).", "The isomer shift is against CaSnO₃ or SnO₂, from the density at the nucleus by a straight line that is fitted to the measured shifts of 27 sites. How well it ranks similar crystals hasn't been tested.", "Spin–orbit coupling is left out, which can move the gradients at and beside Pt and Sn. In our tests it moved some heavy elements' by next to nothing, and Bi's in Bi₂Se₃ by over half."], "values": {"sites": {"Sn": {"isomer_shift_mm_per_s": 1.82, "quadrupole_splitting_mm_per_s": 0.45, "Vzz_1e21_V_per_m2": -5.09, "asymmetry": 0.67, "Vzz_axis": "towards a neighbouring Y"}}}, "structure": {"cell": {"a": 6.067, "b": 4.352, "c": 8.157, "beta": 111.22}, "sites": [["Y", "2e", 0.205, 0.25, 0.4472], ["Y", "2e", 0.2287, 0.25, 0.9051], ["Pt", "2e", 0.6669, 0.25, 0.2945], ["Sn", "2e", 0.6751, 0.25, 0.7925]], "relaxed_in": "r²SCAN", "starting_structure": "a calculated one from the Alexandria database"}, "ground_state": {"method": "r²SCAN", "program": "dft", "energy_above_hull_meV_per_atom": 0, "magnetic_order": "none"}, "notes_on_the_results": {"notes": ["By Löwdin's projections, Sn's valence shell holds 1.40 s and 3.39 p electrons, of which the p orbital along the axis of Vzz holds 1.16 electrons, and the two across it 1.12 each on average. These counts move charge from anions to cations, so they compare only between sites with like neighbours, and to about 0.03 electron. In our tests an imbalance of under 0.2 electron followed the gradient poorly. In a few test crystals an s electron was worth about +3.6 mm/s of shift, and a p electron −0.4."]}, "run_times": {"this_property": ["r²SCAN single point with electric field gradients, 2 runs (8 atoms): 16 s (960 k-points) and 33 s (2,100 k-points) on 16 vCPUs (AMD EPYC).", "r²SCAN single point (8 atoms, 480 k-points): 13 s on 16 vCPUs (AMD EPYC).", "Together these used 17 vCPU-minutes."]}}